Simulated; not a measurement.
{"formula": "NaSr2InBr6", "space_group": "R3", "property": "effective masses", "method": {"name": "r²SCAN+rVV10 without spin–orbit coupling or phonons, as the bare bands' conductivity masses, averaged over each edge's carriers at 300 K", "program": "The DFT code and BoltzTraP2 26.3.1", "known_error": "We have no test on bands as narrow as its holes', whose masses depend strongly on the functional, and whose real carriers often hop as small polarons, while in our tests the electrons' masses of 12 semiconductors were 8% off HSE06's."}, "notes": ["A carrier's mass is the harmonic mean over directions.", "The distance to the next band is the least at one k-point, among the states within 0.1 eV of the edge.", "Spin–orbit coupling on its heavy atoms can change the masses markedly.", "Coordinates of k are in the reciprocal axes of the conventional cell.", "The remaining notes are on the crystal's structure and ground state.", "The gap of a halide in r²SCAN+rVV10 is typically 25 to 35% too narrow, by our tests."], "values": {"electron_mass_mₑ": 1.0, "electron_masses_by_direction_mₑ": {"in the ab plane": 0.93, "along c": 1.2}, "electron_density_of_states_mass_mₑ": 0.96, "effective_density_of_conduction_states_at_300_K_per_cm3": 2.4e+19, "conduction_bottom_at": "zone-boundary point k = (0, 0, 1.5)", "distance_to_the_next_conduction_band_eV": 1.04, "hole_mass_mₑ": 5.0, "hole_masses_by_direction_mₑ": {"in the ab plane": 8.1, "along c": 2.9}, "hole_density_of_states_mass_mₑ": 7.0, "effective_density_of_valence_states_at_300_K_per_cm3": 4.6e+20, "valence_top_at": "zone-boundary point k = (0, 0, 1.5)", "distance_to_the_next_valence_band_eV": 1.4}, "structure": {"cell": {"a": 7.782, "c": 20.381}, "sites": [["Na", "3a", 0, 0, 0], ["Sr", "3a", 0, 0, 0.2005], ["Sr", "3a", 0, 0, 0.6912], ["In", "3a", 0, 0, 0.4864], ["Br", "9b", 0.016, 0.354, 0.2677], ["Br", "9b", 0.0634, 0.7036, 0.7659]], "relaxed_in": "r²SCAN+rVV10", "starting_structure": "a calculated one from the Alexandria database"}, "ground_state": {"method": "r²SCAN+rVV10", "program": "dft", "energy_above_hull_meV_per_atom": 67, "magnetic_order": "none"}, "run_times": {"this_property": ["r²SCAN+rVV10 single point with band energies, 2 runs (10 atoms, 3×3×3 k-mesh): 8 s (bands at 1 k-point) and 22 s (bands at 30 k-points) on 4 vCPUs (Intel Xeon).", "r²SCAN+rVV10 single point with band energies, 4 runs (10 atoms, 3×3×3 k-mesh): from 7 s (bands at 46 k-points) to 40 s (bands at 320 k-points) on 16 vCPUs (Intel Xeon), summing to 93 s.", "BoltzTraP2, band interpolation and Boltzmann transport (10 atoms, 2 bands, 169 irreducible k-points): 4 s on 4 vCPUs (AMD EPYC).", "Together these used 27 vCPU-minutes."]}}